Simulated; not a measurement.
{"material": "amorphous SiO₂/largely crystalline HfO₂ with an oxide layer of 50% La and 50% Nb", "family": "dipole layers between amorphous silica and largely crystalline hafnia", "design": {"dopant": "La", "codopant": "Nb", "share": 50}, "added_cations_1e14_per_cm2": {"La": 3.63, "Nb": 3.63}, "method": "Learned potentials made this structure. NEP89 quenched the two films, and PET-MAD relaxed them, and then, with every mass set to 25 u, melted the middle of the stack at 5000 K, held it at 3200 K for 4.5 ps, cooled it to 1400 K in 9 ps and then to 100 K, and relaxed it. r²SCAN at 500 eV (PAW, Γ point, dipole correction) then relaxed it for up to 12 steps, towards 0.12 eV/Å. Atoms tagged 0 stayed where the potentials put them, and those tagged 2 moved as one body. The undoped stacks' and crystalline oxides' values were calculated beforehand in the DFT code, with the same PAW files. A threshold shift is the vacuum step of a blank, which is the same stack with a layer of HfO₂, less this stack's.", "check_against_measurements": "This method missed its check: for six elements, differences between mean shifts were 0.32 V off, where 0.25 was allowed and predicting no change gives 0.44. That supports a large change's direction, and not its size. The other quantities are unchecked. No measured shift was compared for Nb.", "limits": "There is no silicon channel, gate metal or fixed charge, and the layer was put at the interface by hand. The potentials have no explicit long-range electrostatics. PET-MAD's energies favour large dipoles more than r²SCAN's do, so it probably exaggerates differences between layers. The slab's free faces can set its gap. The melt's height is fixed by an assumed volume for each oxide, which the added thickness mostly repeats.", "note": "This is one small glass. Its step scatters from glass to glass by 0.6 to 1.2 V, depending on the layer, so only the mean of many is a prediction. A state's shares are as the DFT code divides it among the atoms, and another division would give other shares.", "zero_of_the_shifts": "The blank only adds HfO₂ to HfO₂, which should shift nothing, yet its vacuum step lies 0.26 ± 0.05 V from that of the stack with no layer, for an unknown cause. So the zero of these shifts is unsure by about that much, and those from the blank were mostly more negative than the measured ones.", "threshold_shift_of_all_cells_V": {"mean": -0.347, "standard_error": 0.067, "cells": 127, "mean_from_the_stack_with_no_layer": -0.077}, "r2SCAN": {"vacuum_step_hafnia_less_silica_eV": -1.186, "slab_gap_eV": 3.814, "highest_filled_state_shares": {"O": 0.94, "Si": 0.0, "Hf": 0.05, "La": 0.01, "Nb": 0.0}, "lowest_empty_state_shares": {"O": 0.33, "Si": 0.01, "Hf": 0.04, "La": 0.02, "Nb": 0.6}, "threshold_shift_V": -0.516, "largest_force_left_eV_per_angstrom": 0.111, "dopants": {"La": {"effective_coordination_number": 5.57, "oxygen_bond_angstrom": 2.442, "share_of_its_oxygens_on_Si": 0.39, "share_of_its_oxygens_on_Hf": 0.39}, "Nb": {"effective_coordination_number": 4.54, "oxygen_bond_angstrom": 1.912, "share_of_its_oxygens_on_Si": 0.28, "share_of_its_oxygens_on_Hf": 0.44}}, "Si_O_Si_bridges": 44, "oxygens_on_one_Si": 9, "O_O_bonds": 0}, "structure_from_the_learned_potentials": {"cell_angstrom": [10.5, 10.5, 30.0], "elements": "O O O O O Si Si Si Si O Si Si O O O O O O O O Si Si O O Si Si O O O O Si O O Si Si O O Si O O Si Si Si Si O Si O O O O O O Si Si O O O Si O O O O O Si O O O O O Si O O Hf O Hf Hf Hf Hf O O O O O O O O O O O Hf O O O O O O O O O O O O O O Hf Hf Hf O O O O O Hf Hf Hf O O O O O Hf Hf Hf Hf Hf Hf O Hf O Hf Hf O O O O O Hf Hf O O Hf O O O O O La O La Nb O O Nb Nb O O O O O O O La O O Nb O La O", "tags": "011010011110010011100101011000111100001111111011100001110000000000111001221111211121211221222121121212211212212121211212122122221122111121222112111111111111111111111111", "positions_angstrom": [[1.5, 6.109, 8.83], [8.576, 1.474, 12.187], [9.683, 9.537, 12.191], [9.453, 1.032, 5.503], [0.687, 9.426, 17.034], [4.208, 8.184, 6.508], [9.647, 2.476, 6.298], [1.238, 6.988, 13.974], [9.76, 7.965, 11.714], [4.527, 10.089, 11.434], [7.863, 4.791, 9.708], [3.072, 6.487, 8.697], [7.533, 4.379, 8.199], [1.866, 3.635, 15.263], [8.498, 3.562, 5.885], [2.8, 2.696, 7.822], [2.158, 1.789, 10.104], [1.171, 3.309, 12.636], [5.613, 6.89, 12.208], [9.347, 2.106, 7.861], [7.524, 4.675, 6.613], [0.642, 3.788, 14.155], [7.769, 8.031, 7.942], [3.445, 2.19, 12.259], [6.704, 9.218, 7.972], [10.461, 6.621, 9.138], [5.214, 5.819, 15.793], [3.265, 4.152, 5.738], [8.193, 6.123, 6.228], [9.105, 8.671, 5.702], [1.907, 2.112, 11.71], [6.135, 2.621, 12.51], [9.452, 0.528, 9.969], [7.277, 2.172, 11.452], [9.963, 10.041, 6.014], [0.976, 9.902, 5.495], [5.645, 8.907, 6.787], [2.952, 1.328, 8.687], [6.566, 1.093, 10.481], [0.769, 0.941, 12.055], [7.123, 7.168, 12.934], [5.164, 5.907, 10.939], [9.741, 0.532, 11.551], [4.648, 3.263, 12.568], [9.351, 5.51, 9.646], [2.338, 2.895, 6.266], [3.825, 3.73, 16.914], [3.903, 6.592, 10.145], [6.58, 5.7, 10.163], [3.351, 7.867, 7.861], [0.69, 3.065, 6.133], [9.98, 10.101, 7.637], [4.397, 5.188, 6.376], [5.341, 0.046, 10.147], [5.957, 9.22, 9.412], [4.605, 4.483, 11.489], [5.934, 4.643, 6.173], [2.359, 10.478, 6.11], [3.961, 5.355, 7.944], [3.424, 9.337, 5.688], [2.252, 0.192, 7.742], [2.692, 1.472, 5.516], [4.458, 0.77, 8.95], [8.807, 7.499, 6.835], [10.143, 7.243, 7.698], [4.354, 6.725, 5.761], [10.386, 7.82, 10.226], [0.313, 5.379, 14.214], [7.873, 3.464, 10.646], [9.003, 0.622, 8.418], [7.481, 0.161, 7.988], [6.467, 10.09, 17.035], [3.981, 4.976, 24.076], [5.131, 3.225, 24.501], [8.11, 8.275, 20.367], [1.715, 3.002, 17.261], [0.47, 10.39, 18.827], [2.966, 1.683, 20.399], [10.381, 3.234, 24.505], [1.872, 4.552, 18.663], [4.114, 3.252, 19.774], [1.675, 3.235, 20.931], [2.689, 3.232, 24.452], [6.261, 4.894, 18.697], [5.452, 4.976, 22.687], [1.896, 1.51, 18.705], [9.639, 9.354, 19.828], [5.451, 8.478, 22.684], [10.378, 10.233, 24.5], [5.788, 10.299, 19.079], [7.936, 10.232, 24.45], [7.978, 8.481, 22.493], [5.452, 1.479, 22.682], [7.3, 3.043, 16.776], [2.686, 10.229, 24.447], [1.645, 10.326, 20.694], [6.76, 8.482, 18.96], [2.73, 1.484, 22.492], [0.456, 7.505, 15.384], [2.729, 8.483, 22.488], [6.654, 1.675, 19.0], [5.128, 10.228, 24.497], [5.126, 6.726, 24.5], [9.109, 3.69, 20.058], [10.49, 5.053, 19.397], [1.317, 10.234, 22.974], [9.164, 2.183, 16.639], [7.98, 4.98, 22.495], [10.377, 6.73, 24.501], [7.117, 10.319, 20.759], [7.935, 6.734, 24.45], [2.746, 6.527, 16.853], [6.57, 3.228, 22.975], [8.131, 1.76, 20.316], [1.32, 3.234, 22.976], [4.441, 8.634, 15.893], [6.659, 6.752, 20.953], [7.981, 1.484, 22.494], [9.357, 1.25, 18.644], [7.938, 3.232, 24.452], [5.605, 3.102, 17.93], [3.979, 8.477, 24.073], [9.229, 8.481, 24.078], [7.446, 5.016, 20.348], [6.566, 6.728, 22.976], [9.232, 4.98, 24.079], [2.685, 6.733, 24.443], [3.984, 1.478, 24.076], [1.218, 6.09, 20.68], [2.938, 4.964, 20.353], [6.568, 10.229, 22.975], [0.201, 8.483, 22.688], [6.788, 3.187, 20.95], [10.258, 3.741, 17.489], [4.277, 0.037, 20.51], [3.814, 6.78, 20.008], [9.233, 1.483, 24.079], [3.13, 8.746, 20.252], [0.202, 1.487, 22.689], [2.73, 4.978, 22.49], [1.315, 6.732, 22.972], [1.633, 8.37, 18.974], [8.229, 7.439, 11.766], [0.201, 4.982, 22.686], [9.775, 3.13, 14.788], [8.766, 0.275, 15.482], [8.903, 5.72, 15.658], [2.957, 0.381, 15.134], [0.716, 10.213, 14.835], [7.338, 9.548, 15.476], [0.596, 1.467, 16.487], [7.621, 5.99, 13.878], [3.684, 5.002, 15.354], [4.464, 10.473, 16.121], [4.183, 9.072, 18.53], [0.234, 7.164, 12.674], [7.943, 7.941, 16.098], [2.698, 6.155, 14.126], [5.671, 0.177, 14.695], [4.586, 1.192, 17.666], [10.378, 6.373, 17.756], [5.16, 7.083, 17.823], [4.422, 3.857, 14.044], [6.808, 8.568, 13.726], [1.236, 7.512, 17.272], [8.953, 6.37, 19.906], [4.256, 8.894, 13.314], [2.009, 8.514, 13.738]]}, "structure_after_r2SCAN": {"cell_angstrom": [10.5, 10.5, 30.0], "elements": "O O O O O Si Si Si Si O Si Si O O O O O O O O Si Si O O Si Si O O O O Si O O Si Si O O Si O O Si Si Si Si O Si O O O O O O Si Si O O O Si O O O O O Si O O O O O Si O O Hf O Hf Hf Hf Hf O O O O O O O O O O O Hf O O O O O O O O O O O O O O Hf Hf Hf O O O O O Hf Hf Hf O O O O O Hf Hf Hf Hf Hf Hf O Hf O Hf Hf O O O O O Hf Hf O O Hf O O O O O La O La Nb O O Nb Nb O O O O O O O La O O Nb O La O", "tags": "011010011110010011100101011000111100001111111011100001110000000000111001221111211121211221222121121212211212212121211212122122221122111121222112111111111111111111111111", "positions_angstrom": [[1.5, 6.109, 8.83], [8.574, 1.466, 12.165], [9.665, 9.53, 12.167], [9.453, 1.032, 5.503], [0.661, 9.33, 16.853], [4.208, 8.184, 6.508], [9.647, 2.476, 6.298], [1.25, 6.928, 13.741], [9.71, 7.982, 11.603], [4.534, 10.112, 11.403], [7.883, 4.789, 9.699], [3.072, 6.487, 8.697], [7.533, 4.379, 8.199], [1.909, 3.614, 15.06], [8.498, 3.562, 5.885], [2.8, 2.696, 7.822], [2.115, 1.76, 10.057], [1.163, 3.336, 12.459], [5.595, 6.795, 12.131], [9.347, 2.106, 7.861], [7.524, 4.675, 6.613], [0.668, 3.78, 13.988], [7.769, 8.031, 7.942], [3.435, 2.145, 12.191], [6.704, 9.218, 7.972], [10.47, 6.63, 9.131], [5.294, 5.755, 15.583], [3.265, 4.152, 5.738], [8.193, 6.123, 6.228], [9.105, 8.671, 5.702], [1.9, 2.089, 11.648], [6.135, 2.579, 12.455], [9.464, 0.527, 9.958], [7.291, 2.162, 11.411], [9.963, 10.041, 6.014], [0.976, 9.902, 5.495], [5.645, 8.907, 6.787], [2.952, 1.328, 8.687], [6.6, 1.088, 10.422], [0.764, 0.926, 12.041], [7.13, 7.127, 12.745], [5.157, 5.833, 10.857], [9.737, 0.529, 11.537], [4.647, 3.211, 12.443], [9.365, 5.52, 9.648], [2.338, 2.895, 6.266], [3.892, 3.652, 16.678], [3.894, 6.583, 10.135], [6.582, 5.688, 10.101], [3.351, 7.867, 7.861], [0.69, 3.065, 6.133], [9.98, 10.101, 7.637], [4.397, 5.188, 6.376], [5.358, 0.05, 10.128], [5.96, 9.211, 9.407], [4.606, 4.377, 11.304], [5.934, 4.643, 6.173], [2.359, 10.478, 6.11], [3.961, 5.355, 7.944], [3.424, 9.337, 5.688], [2.252, 0.192, 7.742], [2.692, 1.472, 5.516], [4.458, 0.77, 8.95], [8.807, 7.499, 6.835], [10.143, 7.243, 7.698], [4.354, 6.725, 5.761], [10.404, 7.886, 10.148], [0.356, 5.365, 14.07], [7.9, 3.463, 10.633], [9.003, 0.622, 8.418], [7.481, 0.161, 7.988], [6.505, 9.956, 16.815], [4.074, 4.842, 23.8], [5.224, 3.091, 24.225], [8.181, 8.139, 20.102], [1.791, 2.894, 17.021], [0.534, 10.266, 18.629], [3.045, 1.568, 20.124], [10.474, 3.1, 24.229], [1.954, 4.453, 18.408], [4.19, 3.141, 19.525], [1.751, 3.108, 20.654], [2.782, 3.098, 24.176], [6.333, 4.787, 18.435], [5.544, 4.842, 22.411], [1.953, 1.38, 18.441], [9.703, 9.26, 19.648], [5.543, 8.344, 22.409], [10.47, 10.099, 24.224], [5.864, 10.205, 18.838], [8.029, 10.098, 24.174], [8.071, 8.348, 22.217], [5.545, 1.345, 22.406], [7.391, 3.018, 16.507], [2.779, 10.095, 24.172], [1.728, 10.206, 20.453], [6.838, 8.383, 18.705], [2.823, 1.35, 22.217], [0.582, 7.516, 15.171], [2.821, 8.349, 22.212], [6.759, 1.566, 18.702], [5.221, 10.094, 24.222], [5.219, 6.592, 24.224], [9.181, 3.556, 19.797], [10.56, 4.919, 19.136], [1.409, 10.1, 22.699], [9.234, 2.079, 16.419], [8.072, 4.846, 22.219], [10.47, 6.596, 24.225], [7.183, 10.202, 20.5], [8.027, 6.601, 24.175], [2.795, 6.414, 16.603], [6.663, 3.094, 22.699], [8.207, 1.64, 20.048], [1.413, 3.101, 22.701], [4.486, 8.495, 15.654], [6.739, 6.619, 20.677], [8.074, 1.35, 22.218], [9.438, 1.131, 18.388], [8.031, 3.098, 24.176], [5.687, 3.006, 17.65], [4.072, 8.343, 23.797], [9.322, 8.347, 23.802], [7.523, 4.886, 20.079], [6.659, 6.594, 22.7], [9.325, 4.846, 23.803], [2.778, 6.599, 24.168], [4.077, 1.344, 23.8], [1.298, 5.965, 20.422], [3.02, 4.85, 20.084], [6.66, 10.095, 22.699], [0.294, 8.349, 22.412], [6.861, 3.057, 20.672], [10.336, 3.614, 17.292], [4.354, -0.079, 20.264], [3.89, 6.674, 19.744], [9.326, 1.349, 23.804], [3.207, 8.633, 19.991], [0.295, 1.353, 22.413], [2.823, 4.844, 22.215], [1.408, 6.598, 22.696], [1.704, 8.264, 18.73], [8.168, 7.499, 11.542], [0.293, 4.848, 22.41], [9.789, 3.148, 14.603], [8.799, 0.228, 15.258], [8.859, 5.577, 15.433], [2.981, 0.231, 14.959], [0.739, 10.088, 14.627], [7.383, 9.481, 15.247], [0.658, 1.415, 16.166], [7.69, 5.916, 13.599], [3.708, 5.007, 15.188], [4.497, 10.342, 15.931], [4.242, 8.998, 18.258], [0.092, 7.087, 12.559], [8.038, 7.873, 15.826], [2.731, 6.134, 13.883], [5.695, 0.095, 14.517], [4.648, 1.105, 17.44], [10.444, 6.246, 17.48], [5.245, 6.992, 17.602], [4.428, 3.872, 13.874], [6.816, 8.508, 13.546], [1.276, 7.417, 17.031], [9.02, 6.247, 19.607], [4.224, 8.732, 13.146], [1.974, 8.442, 13.367]]}, "run_times": ["melt and quench of 2 cells with the learned potential PET-MAD, 64 runs (168 atoms): 2,417 to 5,120 s each on 4 vCPUs (AMD EPYC, Intel Xeon).", "r²SCAN relaxation, 127 runs (168 atoms): 125 to 1,059 s each on 16 vCPUs (AMD EPYC, Intel Xeon).", "HSE06 single point, 4 runs (168 atoms): 414 to 1,059 s each on 16 vCPUs (AMD EPYC, Intel Xeon)."]}